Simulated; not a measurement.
{"formula": "Ni3Al", "space_group": "Pm-3m", "property": "relaxed structure and ground state", "method": {"name": "r²SCAN", "program": "VASP 6.6.1", "in_general": "The crystal is relaxed with density functional theory in VASP, a plane-wave PAW code, using r²SCAN, a meta-GGA functional, with spin. DFT starts from a learned potential's guess (PET-MAD or PET-OMat) where that lies near the starting structure, and from the starting structure too where the guess goes far. A few collinear magnetic orders are tried wherever a moment survives, and the relaxation keeps the starting symmetry unless such an order lowers it. All this is at 0 K, for perfectly ordered crystals, without zero-point energy, spin–orbit coupling, a Hubbard U or long-range dispersion forces. VASP gives the energies, forces and stresses, and our own optimiser moves the atoms and the cell, with the stress corrected for the finite cutoff.", "caveats": ["In our tests r²SCAN made most magnetic metals' net moments too large, a few by over half. A weak moment can be several times too large, and even a large one may not be real."]}, "notes": ["In our tests r²SCAN made most magnetic metals' net moments too large, a few by over half. A weak moment can be several times too large, and even a large one may not be real."], "values": {"volume_Å3_per_atom": 10.94, "density_g_per_cm3": 7.71, "formation_energy_eV_per_atom": -0.425, "cohesive_energy_eV_per_atom": 4.8, "band_gap_eV": 0.0, "magnetic_order": "ferromagnetic", "net_spin_moment_μB_per_formula_unit": 0.9, "largest_atomic_spin_moment_μB": 0.37}, "structure": {"cell": {"a": 3.524}, "sites": [["Ni", "3c", 0, 0.5, 0.5], ["Al", "1a", 0, 0, 0]], "relaxed_in": "r²SCAN", "starting_structure": "a calculated one from the Materials Project", "before_relaxation": {"space_group": "Pm-3m", "cell": {"a": 3.523}, "sites": [["Ni", "3c", 0, 0.5, 0.5], ["Al", "1a", 0, 0, 0]]}}, "notes_on_the_results": {"notes": ["Relaxed Ni₃Al: space group Pm-3m, 4 atoms in the primitive cell, 10.94 Å³ per atom, 7.71 g/cm³", "Neighbours: Ni has 8 Ni at 2.49 Å and 4 Al at 2.49 Å [cuboctahedron]. Al has 12 Ni at 2.49 Å [cuboctahedron]. The shortest Al–Al distance is 3.52 Å.", "Formation energy: −0.425 eV per atom, from ferromagnetic fcc Ni (space group Fm-3m) and fcc Al (space group Fm-3m).", "Cohesive energy: 4.80 eV per atom, from free atoms. The elements' own are Ni 4.63, Al 3.60. These all leave out spin–orbit coupling, which usually lowers a free atom's energy more than a bound one's, and so would probably lower the crystal's cohesive energy by up to about 0.07 eV per atom.", "Magnetism: ferromagnetic, with a net moment of 0.90 μB per formula unit (μ₀M = 0.241 T). The moments within atomic spheres, whose radii are about 0.4 of each atom's shortest bond and so grow with it, are Ni 0.37, Al −0.03 μB.", "This is the lowest state found from eight collinear starts. On the structure relaxed from parallel spins, rougher runs with fewer k-points give the states these energies in meV per Ni, by the share of Ni–Ni pairs that are opposed: parallel, 0; 1/4 at 2.49 Å (0.2 μB on Ni), +24; no moments, +27. With each relaxed and with the full k-points, the best other state lies 28 meV per Ni higher. An order that turns over less often, as with two layers up and two down, or unevenly, as with one spin in four, lies closer to parallel spins, at +24 meV per Ni in the rougher runs, but isn't counted as the best other state.", "Band gap (r²SCAN): none, so it is a metal. The density of states at the Fermi level, averaged over about 0.1 eV, is 0.50 per eV per atom. Its spin polarisation is 59%, in favour of the minority spin."]}, "run_times": {"this_calculation": ["VASP, r²SCAN single point, 11 runs (light settings): from 37 s (4 atoms, 5×5×5 k-mesh, spin-polarised) to 41 min (8 atoms, 432 k-points, spin-polarised) on 4 vCPUs, summing to 77 min.", "VASP, r²SCAN single point (16 atoms, 256 k-points, spin-polarised, light settings): 6.1 min on 16 vCPUs (Intel Xeon).", "The learned potential PET-OMat, finite-difference Hessian to precondition DFT's relaxation, 3 runs (4 atoms): 9 to 13 s each on 4 vCPUs, summing to 32 s.", "VASP, r²SCAN relaxation (4 atoms, 500 k-points, spin-polarised, 7 steps): 9.6 min on 4 vCPUs (AMD EPYC).", "VASP, r²SCAN relaxation, 2 runs (4 atoms, 2,916 k-points, 2 steps): 74 s and 4.5 min (spin-polarised) on 16 vCPUs.", "VASP, r²SCAN single point with band energies (4 atoms, 2,916 k-points, bands at 118 k-points, spin-polarised): 2.0 min on 16 vCPUs (AMD EPYC).", "Together these used 9.5 vCPU-hours."]}}